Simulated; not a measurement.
{"formula": "K4SnSe4", "space_group": "Pnma", "property": "band gap", "method": {"name": "HSE06, without phonons or spin–orbit coupling, but for the values that name the coupling", "program": "dft", "known_error": "In our tests on 150 semiconductors to which it gave 1 to 4 eV, HSE06 missed the measured gap by 0.3 eV on average, and was up to about 1 eV too narrow in ionic ones."}, "notes": ["The change that spin–orbit coupling makes to the gap is from HSE06 made self-consistent with it."], "caution": "The crystal's structure or ground state is in some doubt; see the notes after the results.", "structure": {"cell": {"a": 14.338, "b": 10.193, "c": 8.368}, "sites": [["K", "4a", 0, 0, 0], ["K", "4c", 0.0791, 0.25, 0.4903], ["K", "8d", 0.2238, 0.5492, 0.342], ["Sn", "4c", 0.3339, 0.25, 0.2398], ["Se", "4c", 0.17, 0.25, 0.1194], ["Se", "4c", 0.3245, 0.25, 0.5439], ["Se", "8d", 0.0826, 0.5475, 0.6469]], "relaxed_in": "r²SCAN+rVV10", "starting_structure": "a calculated one from the Materials Project"}, "values": {"band_gap_eV": 2.67, "gap_type": "direct", "valence_top_at": "Γ", "conduction_bottom_at": "Γ", "least_direct_gap_eV": 2.67, "band_gap_with_spin_orbit_eV": 2.62, "least_direct_gap_with_spin_orbit_eV": 2.62}, "ground_state": {"method": "r²SCAN+rVV10", "program": "dft", "energy_above_hull_meV_per_atom": 0, "band_gap_eV": 2.15, "band_gap_with_spin_orbit_eV": 2.1, "magnetic_order": "none"}, "notes_on_the_results": {"notes": ["The remaining notes are on the crystal's structure and ground state.", "Learned potentials relaxed some other structures of this formula and put them higher, and DFT didn't calculate them, so one may still be lower."]}, "run_times": {"this_property": ["HSE06 single point with band energies (36 atoms, 4 k-points, bands at 7 k-points): 57 s on 32 vCPUs (AMD EPYC).", "HSE06 single point (36 atoms, 4 k-points): 19 s on 32 vCPUs (AMD EPYC).", "HSE06+SOC single point (36 atoms, 4 k-points): 2.2 min on 32 vCPUs (AMD EPYC).", "Together these used 1.8 vCPU-hours."]}}